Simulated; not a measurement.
{"material": "amorphous Zn₀.₈Ga₀.₂O₁.₁ on GaN", "family": "amorphous insulators on GaN and silicon carbide", "design": {"channel": "GaN", "host": "Zn", "guest": "Ga", "share": 0.2, "nitrogen": 0}, "what": "one periodic stack of amorphous Zn₀.₈Ga₀.₂O₁.₁ and GaN(0001), with two interfaces", "formula": "Ga134Zn56H18N120O86", "method": "Quenched from the melt with the learned potential PET-MAD, and partly relaxed in r²SCAN with the channel's inner planes held. The barriers use this stack's line-up, HSE06 edges for the channel, and dielectric-dependent PBE0 edges for the vibrating glass. The channel is two mirrored halves, whose backs are capped with hydrogen and face each other across a gap.", "check_against_measurements": {"summary": "Barriers for holes were compared with 18 photoemission values from three groups, mostly of simple oxides on GaN. A change of insulator within one group's values was 0.63 eV off, against 1.03 eV for predicting no change, but among the metal oxides alone it was hardly better than predicting no change. Barriers for electrons failed the same check (1.6 eV off, no better than no change), and oxynitrides, the interface's own dipole and the other properties are unchecked.", "properties": {"barrier for holes": {"bar": "missed, with an error in a change of 0.63 eV, where 0.5 was allowed and predicting no change gives 1.03", "least_change_taken_as_resolved": "0.65 eV"}}, "failed": {"barrier for electrons": "an error in a change of 1.63 eV, against a bar of 0.50 and 1.60 for predicting no change"}}, "known_limit": "Against 12 measured cases on GaN and SiC, ten of this method's conduction edges were within about 0.8 eV, as often high as low. MgO's was about 3 eV too low, and that of an oxide of Al and Ti 1.5 eV too high. So a change in the barrier for electrons between insulators was no better than predicting none.", "caveats": ["By our own rule, a cell is partly crystallised if its cations' strongest Bragg peak is over half a perfect crystal's. Glassy ones have 0.15 to 0.4 of it, and some lie between.", "The hybrid's gaps of these glasses can miss those of real films by about 2 eV either way. Silica's is 9.9 eV against a measured 8.9 (Afanas'ev and Stesmans, 2000), and MgO's barriers on GaN are 2.3 eV for holes and 0.1 for electrons, against a measured 1.2 and 2.8 (Supardan and colleagues, 2019)."], "against_photoemission": "This very pair wasn't compared. In the check's ZnO on GaN, the barrier for holes is 0.71 eV below one group's measured value. This design may miss by another amount.", "quench_ps": 14.7, "partly_crystallised": false, "strongest_bragg_peak_of_the_cations": 0.313, "barriers_ev": {"electrons": -0.135, "holes": 0.408}, "r2scan_gap_at_one_k_point_ev": 1.776, "largest_force_left_ev_angstrom": 0.054, "structure_from_learned_potential": {"lattice_angstrom": [[9.567, 5.524, 0.0], [-9.567, 5.524, 0.0], [0.0, 0.0, 48.95]], "sites_fractional": [["Ga", 0.0029, 0.4977, 0.5732], ["Ga", 0.1684, 0.8354, 0.5712], ["Ga", 0.9943, 0.9989, 0.5728], ["Ga", 0.1696, 0.3314, 0.5727], ["Ga", 0.3345, 0.6671, 0.5731], ["Ga", 0.331, 0.164, 0.5726], ["Ga", 0.5049, 0.4994, 0.5739], ["Ga", 0.6622, 0.8302, 0.5748], ["Ga", 0.5006, 0.0004, 0.5728], ["Ga", 0.6663, 0.3324, 0.5727], ["Ga", 0.8392, 0.6673, 0.5738], ["Ga", 0.8308, 0.1657, 0.5725], ["N", 0.1676, 0.6672, 0.5597], ["N", 0.3353, 0.0005, 0.5596], ["N", 0.1631, 0.1629, 0.5596], ["N", 0.3371, 0.4996, 0.5606], ["N", 0.5, 0.8337, 0.56], ["N", 0.4986, 0.3309, 0.5601], ["N", 0.6708, 0.667, 0.5612], ["N", 0.8282, 0.9968, 0.5605], ["N", 0.6659, 0.1667, 0.5595], ["N", 0.8355, 0.4989, 0.5604], ["N", 0.9997, 0.8352, 0.5598], ["N", 0.0015, 0.3312, 0.5603], ["Ga", 0.167, 0.6665, 0.52], ["Ga", 0.334, 0.0003, 0.5198], ["Ga", 0.166, 0.1661, 0.52], ["Ga", 0.3341, 0.5, 0.5205], ["Ga", 0.5003, 0.8334, 0.5203], ["Ga", 0.4998, 0.3332, 0.5202], ["Ga", 0.6674, 0.667, 0.5208], ["Ga", 0.8323, 0.9991, 0.5204], ["Ga", 0.6665, 0.1667, 0.5199], ["Ga", 0.8338, 0.5, 0.5204], ["Ga", 0.9995, 0.8335, 0.52], ["Ga", 0.0003, 0.3332, 0.5202], ["N", 0.0, 0.5, 0.5071], ["N", 0.1667, 0.8333, 0.5071], ["N", 0.0, 0.0, 0.5071], ["N", 0.1667, 0.3333, 0.5071], ["N", 0.3333, 0.6667, 0.5071], ["N", 0.3333, 0.1667, 0.5071], ["N", 0.5, 0.5, 0.5071], ["N", 0.6667, 0.8333, 0.5071], ["N", 0.5, 0.0, 0.5071], ["N", 0.6667, 0.3333, 0.5071], ["N", 0.8333, 0.6667, 0.5071], ["N", 0.8333, 0.1667, 0.5071], ["Ga", 0.0, 0.5, 0.4671], ["Ga", 0.1667, 0.8333, 0.4671], ["Ga", 0.0, 0.0, 0.4671], ["Ga", 0.1667, 0.3333, 0.4671], ["Ga", 0.3333, 0.6667, 0.4671], ["Ga", 0.3333, 0.1667, 0.4671], ["Ga", 0.5, 0.5, 0.4671], ["Ga", 0.6667, 0.8333, 0.4671], ["Ga", 0.5, 0.0, 0.4671], ["Ga", 0.6667, 0.3333, 0.4671], ["Ga", 0.8333, 0.6667, 0.4671], ["Ga", 0.8333, 0.1667, 0.4671], ["N", 0.1667, 0.6667, 0.454], ["N", 0.3333, 1.0, 0.454], ["N", 0.1667, 0.1667, 0.454], ["N", 0.3333, 0.5, 0.454], ["N", 0.5, 0.8333, 0.454], ["N", 0.5, 0.3333, 0.454], ["N", 0.6667, 0.6667, 0.454], ["N", 0.8333, 1.0, 0.454], ["N", 0.6667, 0.1667, 0.454], ["N", 0.8333, 0.5, 0.454], ["N", 0.0, 0.8333, 0.454], ["N", 1.0, 0.3333, 0.454], ["Ga", 0.1667, 0.6667, 0.414], ["Ga", 0.3333, 1.0, 0.414], ["Ga", 0.1667, 0.1667, 0.414], ["Ga", 0.3333, 0.5, 0.414], ["Ga", 0.5, 0.8333, 0.414], ["Ga", 0.5, 0.3333, 0.414], ["Ga", 0.6667, 0.6667, 0.414], ["Ga", 0.8333, 1.0, 0.414], ["Ga", 0.6667, 0.1667, 0.414], ["Ga", 0.8333, 0.5, 0.414], ["Ga", 0.0, 0.8333, 0.414], ["Ga", 1.0, 0.3333, 0.414], ["N", 0.0, 0.5, 0.4009], ["N", 0.1667, 0.8333, 0.4009], ["N", 0.0, 0.0, 0.4009], ["N", 0.1667, 0.3333, 0.4009], ["N", 0.3333, 0.6667, 0.4009], ["N", 0.3333, 0.1667, 0.4009], ["N", 0.5, 0.5, 0.4009], ["N", 0.6667, 0.8333, 0.4009], ["N", 0.5, 0.0, 0.4009], ["N", 0.6667, 0.3333, 0.4009], ["N", 0.8333, 0.6667, 0.4009], ["N", 0.8333, 0.1667, 0.4009], ["Ga", 0.0, 0.5, 0.361], ["Ga", 0.1667, 0.8333, 0.361], ["Ga", 0.0, 0.0, 0.361], ["Ga", 0.1667, 0.3333, 0.361], ["Ga", 0.3333, 0.6667, 0.361], ["Ga", 0.3333, 0.1667, 0.361], ["Ga", 0.5, 0.5, 0.361], ["Ga", 0.6667, 0.8333, 0.361], ["Ga", 0.5, 0.0, 0.361], ["Ga", 0.6667, 0.3333, 0.361], ["Ga", 0.8333, 0.6667, 0.361], ["Ga", 0.8333, 0.1667, 0.361], ["N", 0.1667, 0.6667, 0.3479], ["N", 0.3333, 1.0, 0.3479], ["N", 0.1667, 0.1667, 0.3479], ["N", 0.3333, 0.5, 0.3479], ["N", 0.5, 0.8333, 0.3479], ["N", 0.5, 0.3333, 0.3479], ["N", 0.6667, 0.6667, 0.3479], ["N", 0.8333, 1.0, 0.3479], ["N", 0.6667, 0.1667, 0.3479], ["N", 0.8333, 0.5, 0.3479], ["N", 0.0, 0.8333, 0.3479], ["N", 1.0, 0.3333, 0.3479], ["H", 0.3333, 1.0, 0.327], ["H", 0.1667, 0.1667, 0.327], ["H", 0.3333, 0.5, 0.327], ["H", 0.5, 0.8333, 0.327], ["H", 0.6667, 0.6667, 0.327], ["H", 0.6667, 0.1667, 0.327], ["H", 0.8333, 0.5, 0.327], ["H", 0.0, 0.8333, 0.327], ["H", 1.0, 0.3333, 0.327], ["Ga", 0.0033, 0.5006, 0.0003], ["Ga", 0.1687, 0.8332, 0.0018], ["Ga", 0.0005, 0.9977, 0.002], ["Ga", 0.1684, 0.3329, 0.0011], ["Ga", 0.3341, 0.6646, 0.0001], ["Ga", 0.3331, 0.1653, 0.9998], ["Ga", 0.5017, 0.5026, 0.0006], ["Ga", 0.669, 0.8369, 0.0012], ["Ga", 0.5001, 0.9999, 0.9995], ["Ga", 0.6673, 0.3324, 0.9994], ["Ga", 0.8341, 0.6661, 0.0016], ["Ga", 0.8339, 0.1658, 0.9988], ["N", 0.1681, 0.6662, 0.0135], ["N", 0.3359, 0.0013, 0.0132], ["N", 0.1678, 0.1644, 0.0136], ["N", 0.3347, 0.4994, 0.0137], ["N", 0.5004, 0.8345, 0.0131], ["N", 0.5008, 0.3325, 0.0125], ["N", 0.6693, 0.6696, 0.0136], ["N", 0.8359, 0.0031, 0.0133], ["N", 0.6679, 0.1662, 0.0121], ["N", 0.8334, 0.4984, 0.0127], ["N", 0.0002, 0.8312, 0.0142], ["N", 0.9984, 0.3315, 0.013], ["Ga", 0.167, 0.6663, 0.0532], ["Ga", 0.3343, 0.0007, 0.0531], ["Ga", 0.1674, 0.1667, 0.0533], ["Ga", 0.3337, 0.5001, 0.0533], ["Ga", 0.4998, 0.8335, 0.0529], ["Ga", 0.5002, 0.3331, 0.0527], ["Ga", 0.6669, 0.6671, 0.0534], ["Ga", 0.8336, 0.001, 0.0532], ["Ga", 0.6671, 0.1665, 0.0526], ["Ga", 0.8333, 0.4994, 0.053], ["Ga", 0.0, 0.833, 0.0538], ["Ga", 0.9994, 0.3327, 0.0529], ["N", 0.0, 0.5, 0.0661], ["N", 0.1667, 0.8333, 0.0661], ["N", 0.0, 0.0, 0.0661], ["N", 0.1667, 0.3333, 0.0661], ["N", 0.3333, 0.6667, 0.0661], ["N", 0.3333, 0.1667, 0.0661], ["N", 0.5, 0.5, 0.0661], ["N", 0.6667, 0.8333, 0.0661], ["N", 0.5, 0.0, 0.0661], ["N", 0.6667, 0.3333, 0.0661], ["N", 0.8333, 0.6667, 0.0661], ["N", 0.8333, 0.1667, 0.0661], ["Ga", 0.0, 0.5, 0.1061], ["Ga", 0.1667, 0.8333, 0.1061], ["Ga", 0.0, 0.0, 0.1061], ["Ga", 0.1667, 0.3333, 0.1061], ["Ga", 0.3333, 0.6667, 0.1061], ["Ga", 0.3333, 0.1667, 0.1061], ["Ga", 0.5, 0.5, 0.1061], ["Ga", 0.6667, 0.8333, 0.1061], ["Ga", 0.5, 0.0, 0.1061], ["Ga", 0.6667, 0.3333, 0.1061], ["Ga", 0.8333, 0.6667, 0.1061], ["Ga", 0.8333, 0.1667, 0.1061], ["N", 0.1667, 0.6667, 0.1192], ["N", 0.3333, 1.0, 0.1192], ["N", 0.1667, 0.1667, 0.1192], ["N", 0.3333, 0.5, 0.1192], ["N", 0.5, 0.8333, 0.1192], ["N", 0.5, 0.3333, 0.1192], ["N", 0.6667, 0.6667, 0.1192], ["N", 0.8333, 1.0, 0.1192], ["N", 0.6667, 0.1667, 0.1192], ["N", 0.8333, 0.5, 0.1192], ["N", 0.0, 0.8333, 0.1192], ["N", 1.0, 0.3333, 0.1192], ["Ga", 0.1667, 0.6667, 0.1592], ["Ga", 0.3333, 1.0, 0.1592], ["Ga", 0.1667, 0.1667, 0.1592], ["Ga", 0.3333, 0.5, 0.1592], ["Ga", 0.5, 0.8333, 0.1592], ["Ga", 0.5, 0.3333, 0.1592], ["Ga", 0.6667, 0.6667, 0.1592], ["Ga", 0.8333, 1.0, 0.1592], ["Ga", 0.6667, 0.1667, 0.1592], ["Ga", 0.8333, 0.5, 0.1592], ["Ga", 0.0, 0.8333, 0.1592], ["Ga", 1.0, 0.3333, 0.1592], ["N", 0.0, 0.5, 0.1722], ["N", 0.1667, 0.8333, 0.1722], ["N", 0.0, 0.0, 0.1722], ["N", 0.1667, 0.3333, 0.1722], ["N", 0.3333, 0.6667, 0.1722], ["N", 0.3333, 0.1667, 0.1722], ["N", 0.5, 0.5, 0.1722], ["N", 0.6667, 0.8333, 0.1722], ["N", 0.5, 0.0, 0.1722], ["N", 0.6667, 0.3333, 0.1722], ["N", 0.8333, 0.6667, 0.1722], ["N", 0.8333, 0.1667, 0.1722], ["Ga", 0.0, 0.5, 0.2122], ["Ga", 0.1667, 0.8333, 0.2122], ["Ga", 0.0, 0.0, 0.2122], ["Ga", 0.1667, 0.3333, 0.2122], ["Ga", 0.3333, 0.6667, 0.2122], ["Ga", 0.3333, 0.1667, 0.2122], ["Ga", 0.5, 0.5, 0.2122], ["Ga", 0.6667, 0.8333, 0.2122], ["Ga", 0.5, 0.0, 0.2122], ["Ga", 0.6667, 0.3333, 0.2122], ["Ga", 0.8333, 0.6667, 0.2122], ["Ga", 0.8333, 0.1667, 0.2122], ["N", 0.1667, 0.6667, 0.2253], ["N", 0.3333, 1.0, 0.2253], ["N", 0.1667, 0.1667, 0.2253], ["N", 0.3333, 0.5, 0.2253], ["N", 0.5, 0.8333, 0.2253], ["N", 0.5, 0.3333, 0.2253], ["N", 0.6667, 0.6667, 0.2253], ["N", 0.8333, 1.0, 0.2253], ["N", 0.6667, 0.1667, 0.2253], ["N", 0.8333, 0.5, 0.2253], ["N", 0.0, 0.8333, 0.2253], ["N", 1.0, 0.3333, 0.2253], ["H", 0.3333, 1.0, 0.2461], ["H", 0.1667, 0.1667, 0.2461], ["H", 0.3333, 0.5, 0.2461], ["H", 0.5, 0.8333, 0.2461], ["H", 0.6667, 0.6667, 0.2461], ["H", 0.6667, 0.1667, 0.2461], ["H", 0.8333, 0.5, 0.2461], ["H", 0.0, 0.8333, 0.2461], ["H", 1.0, 0.3333, 0.2461], ["Zn", 0.7781, 0.9951, 0.7938], ["O", 0.6835, 0.6979, 0.6592], ["Zn", 0.3239, 0.1636, 0.7888], ["Zn", 0.2683, 0.1395, 0.682], ["O", 0.6766, 0.8487, 0.9634], ["Ga", 0.8849, 0.2945, 0.8301], ["Zn", 0.3228, 0.9779, 0.9419], ["O", 0.3346, 0.5045, 0.6542], ["Ga", 0.4996, 0.2205, 0.8917], ["Zn", 0.6504, 0.5737, 0.7799], ["O", 0.0952, 0.108, 0.8625], ["Zn", 0.1886, 0.6228, 0.7393], ["O", 0.4564, 0.8099, 0.668], ["Ga", 0.6545, 0.8181, 0.8904], ["Zn", 0.5417, 0.3684, 0.739], ["O", 0.4985, 0.1793, 0.8058], ["O", 0.9849, 0.001, 0.6123], ["O", 0.4295, 0.1734, 0.7523], ["Ga", 0.4832, 0.6325, 0.741], ["O", 0.3563, 0.054, 0.905], ["O", 0.4258, 0.291, 0.6618], ["O", 0.3787, 0.6359, 0.8236], ["Zn", 0.7254, 0.6917, 0.8384], ["O", 0.3188, 0.9947, 0.6956], ["O", 0.6041, 0.6565, 0.872], ["Zn", 0.1943, 0.8391, 0.7863], ["Zn", 0.4674, 0.4645, 0.88], ["O", 0.1178, 0.5243, 0.7021], ["Zn", 0.3046, 0.6271, 0.6817], ["Zn", 0.8041, 0.8702, 0.6366], ["O", 0.0354, 0.8399, 0.9115], ["O", 0.5947, 0.9604, 0.7971], ["O", 0.0046, 0.6922, 0.8012], ["O", 0.1642, 0.848, 0.9644], ["Zn", 0.3199, 0.998, 0.7351], ["O", 0.6708, 0.3314, 0.9604], ["O", 0.0041, 0.4961, 0.9625], ["O", 0.1748, 0.3249, 0.6108], ["Ga", 0.5176, 0.0308, 0.8214], ["O", 0.9091, 0.2724, 0.8698], ["Ga", 0.8836, 0.5196, 0.7845], ["Zn", 0.5172, 0.6303, 0.6348], ["O", 0.3382, 0.87, 0.8109], ["O", 0.8327, 0.0005, 0.7545], ["O", 0.789, 0.988, 0.6648], ["O", 0.0682, 0.4247, 0.8199], ["Zn", 0.0762, 0.0055, 0.8936], ["Zn", 0.4963, 0.8257, 0.9471], ["Zn", 0.1642, 0.1672, 0.9471], ["Zn", 0.9915, 0.7141, 0.7381], ["O", 0.3787, 0.5511, 0.71], ["Zn", 0.9518, 0.3481, 0.7445], ["Zn", 0.4175, 0.4324, 0.6865], ["Zn", 0.4147, 0.4945, 0.8101], ["O", 0.2242, 0.2646, 0.7032], ["Zn", 0.4042, 0.9038, 0.8941], ["Zn", 0.3511, 0.3288, 0.6283], ["Zn", 0.6667, 0.677, 0.9477], ["Zn", 0.4828, 0.9817, 0.6859], ["Zn", 0.1912, 0.4986, 0.6277], ["O", 0.8809, 0.6923, 0.8578], ["Zn", 0.0026, 0.3203, 0.9466], ["O", 0.5251, 0.4867, 0.6117], ["O", 0.7677, 0.7928, 0.9169], ["O", 0.6546, 0.1905, 0.901], ["O", 0.271, 0.3979, 0.8697], ["Zn", 0.4442, 0.7725, 0.7905], ["O", 0.486, 0.9483, 0.8584], ["O", 0.5134, 0.0123, 0.611], ["O", 0.9963, 0.9805, 0.9636], ["O", 0.0336, 0.5151, 0.6106], ["O", 0.4686, 0.2853, 0.8586], ["Zn", 0.6605, 0.1599, 0.9416], ["O", 0.8277, 0.8675, 0.8175], ["Zn", 0.1256, 0.8408, 0.6803], ["Zn", 0.6094, 0.219, 0.7724], ["O", 0.5285, 0.5121, 0.9637], ["Ga", 0.0309, 0.6687, 0.6246], ["O", 0.7702, 0.9818, 0.8718], ["O", 0.1573, 0.3186, 0.9643], ["O", 0.7649, 0.2136, 0.7596], ["O", 0.8663, 0.6636, 0.6118], ["O", 0.6675, 0.3246, 0.6106], ["O", 0.5571, 0.88, 0.9106], ["O", 0.1938, 0.8124, 0.7462], ["Zn", 0.6396, 0.8335, 0.686], ["Zn", 0.1003, 0.2957, 0.7963], ["O", 0.4984, 0.0035, 0.9608], ["O", 0.1554, 0.9928, 0.7882], ["O", 0.8869, 0.2197, 0.7103], ["O", 0.1135, 0.6888, 0.6577], ["Zn", 0.2606, 0.3547, 0.7388], ["Zn", 0.6156, 0.3502, 0.8278], ["Zn", 0.8304, 0.6848, 0.8944], ["Zn", 0.7058, 0.5026, 0.6289], ["Zn", 0.4754, 0.8414, 0.6284], ["O", 0.8469, 0.6714, 0.9624], ["Zn", 0.8416, 0.4971, 0.9462], ["O", 0.6135, 0.7225, 0.771], ["O", 0.1214, 0.9906, 0.6605], ["O", 0.4427, 0.4534, 0.7576], ["Zn", 0.3247, 0.7666, 0.843], ["O", 0.8716, 0.7474, 0.7616], ["O", 0.8269, 0.4299, 0.8195], ["Zn", 0.2106, 0.5007, 0.8462], ["O", 0.7011, 0.4369, 0.7696], ["O", 0.6642, 0.7307, 0.7169], ["Zn", 0.0855, 0.2763, 0.8884], ["O", 0.6405, 0.8154, 0.6124], ["O", 0.3025, 0.1499, 0.6099], ["Zn", 0.7491, 0.625, 0.6894], ["O", 0.2777, 0.2961, 0.8087], ["O", 0.8266, 0.1573, 0.9591], ["Ga", 0.8207, 0.1591, 0.6749], ["O", 0.8201, 0.1632, 0.6103], ["O", 0.1424, 0.6468, 0.8611], ["Zn", 0.9672, 0.8587, 0.7956], ["O", 0.5953, 0.4367, 0.7036], ["O", 0.6091, 0.9741, 0.7122], ["O", 0.992, 0.2854, 0.6589], ["Zn", 0.992, 0.1841, 0.6267], ["Zn", 0.0978, 0.3322, 0.6928], ["Zn", 0.4948, 0.3406, 0.9473], ["O", 0.6562, 0.1665, 0.6633], ["O", 0.3429, 0.6675, 0.9631], ["O", 0.6877, 0.1785, 0.8394], ["O", 0.9518, 0.7063, 0.7003], ["Ga", 0.7687, 0.8185, 0.7471], ["O", 0.9189, 0.1542, 0.8148], ["Zn", 0.19, 0.5949, 0.9375], ["O", 0.5206, 0.3775, 0.9096], ["Ga", 0.0059, 0.829, 0.9486], ["O", 0.1556, 0.8452, 0.6092], ["Zn", 0.274, 0.2396, 0.8467], ["Ga", 0.751, 0.0832, 0.7346], ["O", 0.6001, 0.5202, 0.8183], ["O", 0.7909, 0.4868, 0.6634], ["O", 0.2592, 0.7715, 0.9179], ["Ga", 0.7016, 0.1041, 0.8722], ["O", 0.3592, 0.6782, 0.7572], ["O", 0.8941, 0.5528, 0.9086], ["Zn", 0.9832, 0.6216, 0.8382], ["Zn", 0.0978, 0.7097, 0.8952], ["Ga", 0.6681, 0.1712, 0.6245], ["O", 0.3433, 0.6691, 0.6104], ["Zn", 0.9181, 0.0245, 0.8432], ["Zn", 0.8478, 0.9943, 0.941], ["O", 0.0812, 0.4255, 0.9137], ["O", 0.0293, 0.1247, 0.9176], ["Zn", 0.9211, 0.4138, 0.8927], ["O", 0.9857, 0.534, 0.7535], ["Zn", 0.6126, 0.3235, 0.6739], ["Zn", 0.9706, 0.5455, 0.6821], ["O", 0.1088, 0.3398, 0.7586], ["O", 0.3306, 0.1664, 0.9611], ["Ga", 0.1494, 0.9976, 0.6242]]}, "structure_after_r2scan": {"lattice_angstrom": [[9.567, 5.524, 0.0], [-9.567, 5.524, 0.0], [0.0, 0.0, 48.95]], "sites_fractional": [["Ga", 0.001, 0.4974, 0.5731], ["Ga", 0.1665, 0.8345, 0.5714], ["Ga", 0.9926, 0.9981, 0.5728], ["Ga", 0.1672, 0.3303, 0.5726], ["Ga", 0.3328, 0.6665, 0.5731], ["Ga", 0.3292, 0.1636, 0.5729], ["Ga", 0.5023, 0.4983, 0.574], ["Ga", 0.6603, 0.8296, 0.5748], ["Ga", 0.499, 0.9998, 0.5728], ["Ga", 0.6648, 0.3322, 0.5728], ["Ga", 0.8366, 0.6663, 0.5738], ["Ga", 0.8286, 0.1652, 0.5726], ["N", 0.1661, 0.6669, 0.5597], ["N", 0.3335, 0.0, 0.5597], ["N", 0.1617, 0.1622, 0.5595], ["N", 0.3351, 0.4988, 0.5605], ["N", 0.4985, 0.8332, 0.5599], ["N", 0.4969, 0.3302, 0.5602], ["N", 0.6687, 0.6662, 0.5612], ["N", 0.8267, 0.9965, 0.5605], ["N", 0.6642, 0.1663, 0.5594], ["N", 0.8338, 0.4986, 0.5603], ["N", 0.9978, 0.8343, 0.5598], ["N", 0.9995, 0.3308, 0.5602], ["Ga", 0.1669, 0.6666, 0.5201], ["Ga", 0.3339, 0.0004, 0.52], ["Ga", 0.1659, 0.166, 0.52], ["Ga", 0.334, 0.5, 0.5205], ["Ga", 0.5001, 0.8335, 0.5204], ["Ga", 0.4995, 0.3331, 0.5204], ["Ga", 0.6672, 0.6669, 0.5209], ["Ga", 0.8321, 0.9991, 0.5205], ["Ga", 0.6663, 0.1667, 0.52], ["Ga", 0.8336, 0.5, 0.5204], ["Ga", 0.9992, 0.8334, 0.5201], ["Ga", 0.0, 0.3332, 0.5203], ["N", 0.0, 0.5, 0.5071], ["N", 0.1667, 0.8333, 0.5071], ["N", 0.0, 0.0, 0.5071], ["N", 0.1667, 0.3333, 0.5071], ["N", 0.3333, 0.6667, 0.5071], ["N", 0.3333, 0.1667, 0.5071], ["N", 0.5, 0.5, 0.5071], ["N", 0.6667, 0.8333, 0.5071], ["N", 0.5, 0.0, 0.5071], ["N", 0.6667, 0.3333, 0.5071], ["N", 0.8333, 0.6667, 0.5071], ["N", 0.8333, 0.1667, 0.5071], ["Ga", 0.0, 0.5, 0.4671], ["Ga", 0.1667, 0.8333, 0.4671], ["Ga", 0.0, 0.0, 0.4671], ["Ga", 0.1667, 0.3333, 0.4671], ["Ga", 0.3333, 0.6667, 0.4671], ["Ga", 0.3333, 0.1667, 0.4671], ["Ga", 0.5, 0.5, 0.4671], ["Ga", 0.6667, 0.8333, 0.4671], ["Ga", 0.5, 0.0, 0.4671], ["Ga", 0.6667, 0.3333, 0.4671], ["Ga", 0.8333, 0.6667, 0.4671], ["Ga", 0.8333, 0.1667, 0.4671], ["N", 0.1667, 0.6667, 0.454], ["N", 0.3333, 1.0, 0.454], ["N", 0.1667, 0.1667, 0.454], ["N", 0.3333, 0.5, 0.454], ["N", 0.5, 0.8333, 0.454], ["N", 0.5, 0.3333, 0.454], ["N", 0.6667, 0.6667, 0.454], ["N", 0.8333, 1.0, 0.454], ["N", 0.6667, 0.1667, 0.454], ["N", 0.8333, 0.5, 0.454], ["N", 0.0, 0.8333, 0.454], ["N", 1.0, 0.3333, 0.454], ["Ga", 0.1667, 0.6667, 0.414], ["Ga", 0.3333, 1.0, 0.414], ["Ga", 0.1667, 0.1667, 0.414], ["Ga", 0.3333, 0.5, 0.414], ["Ga", 0.5, 0.8333, 0.414], ["Ga", 0.5, 0.3333, 0.414], ["Ga", 0.6667, 0.6667, 0.414], ["Ga", 0.8333, 1.0, 0.414], ["Ga", 0.6667, 0.1667, 0.414], ["Ga", 0.8333, 0.5, 0.414], ["Ga", 0.0, 0.8333, 0.414], ["Ga", 1.0, 0.3333, 0.414], ["N", 0.0, 0.5, 0.4009], ["N", 0.1667, 0.8333, 0.4009], ["N", 0.0, 0.0, 0.4009], ["N", 0.1667, 0.3333, 0.4009], ["N", 0.3333, 0.6667, 0.4009], ["N", 0.3333, 0.1667, 0.4009], ["N", 0.5, 0.5, 0.4009], ["N", 0.6667, 0.8333, 0.4009], ["N", 0.5, 0.0, 0.4009], ["N", 0.6667, 0.3333, 0.4009], ["N", 0.8333, 0.6667, 0.4009], ["N", 0.8333, 0.1667, 0.4009], ["Ga", 0.0, 0.5, 0.361], ["Ga", 0.1667, 0.8333, 0.361], ["Ga", 0.0, 0.0, 0.361], ["Ga", 0.1667, 0.3333, 0.361], ["Ga", 0.3333, 0.6667, 0.361], ["Ga", 0.3333, 0.1667, 0.361], ["Ga", 0.5, 0.5, 0.361], ["Ga", 0.6667, 0.8333, 0.361], ["Ga", 0.5, 0.0, 0.361], ["Ga", 0.6667, 0.3333, 0.361], ["Ga", 0.8333, 0.6667, 0.361], ["Ga", 0.8333, 0.1667, 0.361], ["N", 0.1667, 0.6667, 0.3479], ["N", 0.3333, 1.0, 0.3479], ["N", 0.1667, 0.1667, 0.3479], ["N", 0.3333, 0.5, 0.3479], ["N", 0.5, 0.8333, 0.3479], ["N", 0.5, 0.3333, 0.3479], ["N", 0.6667, 0.6667, 0.3479], ["N", 0.8333, 1.0, 0.3479], ["N", 0.6667, 0.1667, 0.3479], ["N", 0.8333, 0.5, 0.3479], ["N", 0.0, 0.8333, 0.3479], ["N", 1.0, 0.3333, 0.3479], ["H", 0.3333, 1.0, 0.327], ["H", 0.1667, 0.1667, 0.327], ["H", 0.3333, 0.5, 0.327], ["H", 0.5, 0.8333, 0.327], ["H", 0.6667, 0.6667, 0.327], ["H", 0.6667, 0.1667, 0.327], ["H", 0.8333, 0.5, 0.327], ["H", 0.0, 0.8333, 0.327], ["H", 1.0, 0.3333, 0.327], ["Ga", 0.0037, 0.5025, 1.0], ["Ga", 0.1692, 0.8349, 0.0013], ["Ga", 0.0007, 0.9994, 0.0017], ["Ga", 0.1687, 0.3346, 0.0008], ["Ga", 0.3352, 0.6667, 1.0], ["Ga", 0.3335, 0.167, 0.9993], ["Ga", 0.5018, 0.5037, 0.0003], ["Ga", 0.6694, 0.8381, 0.001], ["Ga", 0.5008, 0.002, 0.9996], ["Ga", 0.6684, 0.3344, 0.9991], ["Ga", 0.8345, 0.6673, 0.0011], ["Ga", 0.8349, 0.1679, 0.9986], ["N", 0.1689, 0.6681, 0.0133], ["N", 0.3361, 0.0029, 0.0131], ["N", 0.1683, 0.1659, 0.0134], ["N", 0.3351, 0.5009, 0.0136], ["N", 0.5014, 0.8363, 0.0132], ["N", 0.5014, 0.3337, 0.0124], ["N", 0.6698, 0.6706, 0.0134], ["N", 0.8364, 0.0047, 0.0132], ["N", 0.669, 0.1682, 0.0122], ["N", 0.8342, 0.5002, 0.0127], ["N", 0.0005, 0.8328, 0.014], ["N", 0.9992, 0.3335, 0.013], ["Ga", 0.167, 0.6666, 0.053], ["Ga", 0.3342, 0.0009, 0.0529], ["Ga", 0.1674, 0.1669, 0.0531], ["Ga", 0.3336, 0.5003, 0.0531], ["Ga", 0.4998, 0.8338, 0.0529], ["Ga", 0.5002, 0.3332, 0.0526], ["Ga", 0.667, 0.6672, 0.0532], ["Ga", 0.8337, 0.0012, 0.0531], ["Ga", 0.6672, 0.1669, 0.0525], ["Ga", 0.8334, 0.4997, 0.0528], ["Ga", 1.0, 0.8331, 0.0535], ["Ga", 0.9994, 0.333, 0.0528], ["N", 0.0, 0.5, 0.0661], ["N", 0.1667, 0.8333, 0.0661], ["N", 0.0, 0.0, 0.0661], ["N", 0.1667, 0.3333, 0.0661], ["N", 0.3333, 0.6667, 0.0661], ["N", 0.3333, 0.1667, 0.0661], ["N", 0.5, 0.5, 0.0661], ["N", 0.6667, 0.8333, 0.0661], ["N", 0.5, 0.0, 0.0661], ["N", 0.6667, 0.3333, 0.0661], ["N", 0.8333, 0.6667, 0.0661], ["N", 0.8333, 0.1667, 0.0661], ["Ga", 0.0, 0.5, 0.1061], ["Ga", 0.1667, 0.8333, 0.1061], ["Ga", 0.0, 0.0, 0.1061], ["Ga", 0.1667, 0.3333, 0.1061], ["Ga", 0.3333, 0.6667, 0.1061], ["Ga", 0.3333, 0.1667, 0.1061], ["Ga", 0.5, 0.5, 0.1061], ["Ga", 0.6667, 0.8333, 0.1061], ["Ga", 0.5, 0.0, 0.1061], ["Ga", 0.6667, 0.3333, 0.1061], ["Ga", 0.8333, 0.6667, 0.1061], ["Ga", 0.8333, 0.1667, 0.1061], ["N", 0.1667, 0.6667, 0.1192], ["N", 0.3333, 1.0, 0.1192], ["N", 0.1667, 0.1667, 0.1192], ["N", 0.3333, 0.5, 0.1192], ["N", 0.5, 0.8333, 0.1192], ["N", 0.5, 0.3333, 0.1192], ["N", 0.6667, 0.6667, 0.1192], ["N", 0.8333, 1.0, 0.1192], ["N", 0.6667, 0.1667, 0.1192], ["N", 0.8333, 0.5, 0.1192], ["N", 0.0, 0.8333, 0.1192], ["N", 1.0, 0.3333, 0.1192], ["Ga", 0.1667, 0.6667, 0.1592], ["Ga", 0.3333, 1.0, 0.1592], ["Ga", 0.1667, 0.1667, 0.1592], ["Ga", 0.3333, 0.5, 0.1592], ["Ga", 0.5, 0.8333, 0.1592], ["Ga", 0.5, 0.3333, 0.1592], ["Ga", 0.6667, 0.6667, 0.1592], ["Ga", 0.8333, 1.0, 0.1592], ["Ga", 0.6667, 0.1667, 0.1592], ["Ga", 0.8333, 0.5, 0.1592], ["Ga", 0.0, 0.8333, 0.1592], ["Ga", 1.0, 0.3333, 0.1592], ["N", 0.0, 0.5, 0.1722], ["N", 0.1667, 0.8333, 0.1722], ["N", 0.0, 0.0, 0.1722], ["N", 0.1667, 0.3333, 0.1722], ["N", 0.3333, 0.6667, 0.1722], ["N", 0.3333, 0.1667, 0.1722], ["N", 0.5, 0.5, 0.1722], ["N", 0.6667, 0.8333, 0.1722], ["N", 0.5, 0.0, 0.1722], ["N", 0.6667, 0.3333, 0.1722], ["N", 0.8333, 0.6667, 0.1722], ["N", 0.8333, 0.1667, 0.1722], ["Ga", 0.0, 0.5, 0.2122], ["Ga", 0.1667, 0.8333, 0.2122], ["Ga", 0.0, 0.0, 0.2122], ["Ga", 0.1667, 0.3333, 0.2122], ["Ga", 0.3333, 0.6667, 0.2122], ["Ga", 0.3333, 0.1667, 0.2122], ["Ga", 0.5, 0.5, 0.2122], ["Ga", 0.6667, 0.8333, 0.2122], ["Ga", 0.5, 0.0, 0.2122], ["Ga", 0.6667, 0.3333, 0.2122], ["Ga", 0.8333, 0.6667, 0.2122], ["Ga", 0.8333, 0.1667, 0.2122], ["N", 0.1667, 0.6667, 0.2253], ["N", 0.3333, 1.0, 0.2253], ["N", 0.1667, 0.1667, 0.2253], ["N", 0.3333, 0.5, 0.2253], ["N", 0.5, 0.8333, 0.2253], ["N", 0.5, 0.3333, 0.2253], ["N", 0.6667, 0.6667, 0.2253], ["N", 0.8333, 1.0, 0.2253], ["N", 0.6667, 0.1667, 0.2253], ["N", 0.8333, 0.5, 0.2253], ["N", 0.0, 0.8333, 0.2253], ["N", 1.0, 0.3333, 0.2253], ["H", 0.3333, 1.0, 0.2461], ["H", 0.1667, 0.1667, 0.2461], ["H", 0.3333, 0.5, 0.2461], ["H", 0.5, 0.8333, 0.2461], ["H", 0.6667, 0.6667, 0.2461], ["H", 0.6667, 0.1667, 0.2461], ["H", 0.8333, 0.5, 0.2461], ["H", 0.0, 0.8333, 0.2461], ["H", 1.0, 0.3333, 0.2461], ["Zn", 0.7574, 0.9875, 0.7937], ["O", 0.675, 0.6918, 0.6591], ["Zn", 0.3128, 0.1507, 0.7905], ["Zn", 0.2601, 0.1344, 0.6822], ["O", 0.6773, 0.8495, 0.9633], ["Ga", 0.8803, 0.2896, 0.8301], ["Zn", 0.3241, 0.9786, 0.9412], ["O", 0.3269, 0.4989, 0.6538], ["Ga", 0.5167, 0.2344, 0.892], ["Zn", 0.674, 0.5986, 0.7813], ["O", 0.094, 0.0913, 0.8588], ["Zn", 0.1784, 0.6221, 0.7385], ["O", 0.446, 0.8044, 0.668], ["Ga", 0.6542, 0.8245, 0.8906], ["Zn", 0.5428, 0.3634, 0.7433], ["O", 0.4836, 0.163, 0.8093], ["O", 0.9802, 0.9983, 0.612], ["O", 0.4214, 0.1622, 0.7546], ["Ga", 0.474, 0.6277, 0.7407], ["O", 0.3767, 0.0674, 0.9054], ["O", 0.4196, 0.287, 0.6622], ["O", 0.3718, 0.6219, 0.8187], ["Zn", 0.6954, 0.6902, 0.8384], ["O", 0.3064, 0.989, 0.6964], ["O", 0.5768, 0.6641, 0.871], ["Zn", 0.1747, 0.8248, 0.7861], ["Zn", 0.4732, 0.4676, 0.8794], ["O", 0.109, 0.5202, 0.7017], ["Zn", 0.2975, 0.6196, 0.6818], ["Zn", 0.7978, 0.866, 0.6368], ["O", 0.039, 0.8552, 0.9117], ["O", 0.5791, 0.9753, 0.7939], ["O", 0.9819, 0.6835, 0.8013], ["O", 0.1637, 0.8513, 0.9641], ["Zn", 0.3025, 0.9931, 0.7363], ["O", 0.6733, 0.3354, 0.9604], ["O", 0.0064, 0.5006, 0.9623], ["O", 0.1686, 0.3231, 0.6105], ["Ga", 0.5029, 0.0141, 0.8252], ["O", 0.9248, 0.2886, 0.8697], ["Ga", 0.871, 0.5059, 0.7851], ["Zn", 0.5093, 0.6274, 0.6348], ["O", 0.3196, 0.8494, 0.8094], ["O", 0.819, 0.0011, 0.7544], ["O", 0.7812, 0.9834, 0.6645], ["O", 0.0647, 0.418, 0.8192], ["Zn", 0.0547, 0.0079, 0.8924], ["Zn", 0.4987, 0.8322, 0.947], ["Zn", 0.1631, 0.1691, 0.9469], ["Zn", 0.9736, 0.7039, 0.7389], ["O", 0.3695, 0.5413, 0.7099], ["Zn", 0.9424, 0.345, 0.7441], ["Zn", 0.4105, 0.4224, 0.6878], ["Zn", 0.4098, 0.4838, 0.7997], ["O", 0.2122, 0.2564, 0.703], ["Zn", 0.4187, 0.9175, 0.8935], ["Zn", 0.3445, 0.3282, 0.6291], ["Zn", 0.6654, 0.6765, 0.9473], ["Zn", 0.4674, 0.9726, 0.6869], ["Zn", 0.1851, 0.4963, 0.6278], ["O", 0.8498, 0.6867, 0.8575], ["Zn", 0.0051, 0.3282, 0.9461], ["O", 0.5186, 0.4842, 0.6117], ["O", 0.7626, 0.7878, 0.9161], ["O", 0.6687, 0.2032, 0.9025], ["O", 0.272, 0.388, 0.8694], ["Zn", 0.429, 0.7721, 0.7888], ["O", 0.4463, 0.9014, 0.8564], ["O", 0.5109, 0.0115, 0.6108], ["O", 0.9951, 0.9841, 0.9633], ["O", 0.0305, 0.5161, 0.6105], ["O", 0.4754, 0.2934, 0.8591], ["Zn", 0.6615, 0.163, 0.9419], ["O", 0.8086, 0.8633, 0.8165], ["Zn", 0.1111, 0.8365, 0.6815], ["Zn", 0.5803, 0.1603, 0.7755], ["O", 0.5263, 0.5128, 0.9634], ["Ga", 0.0245, 0.6676, 0.6248], ["O", 0.784, 0.9907, 0.8739], ["O", 0.1568, 0.3206, 0.9641], ["O", 0.748, 0.2169, 0.7568], ["O", 0.8594, 0.66, 0.6118], ["O", 0.6652, 0.3248, 0.6105], ["O", 0.5729, 0.9012, 0.9117], ["O", 0.1767, 0.805, 0.7456], ["Zn", 0.6301, 0.8292, 0.6855], ["Zn", 0.0876, 0.2814, 0.795], ["O", 0.4996, 0.0077, 0.9612], ["O", 0.1416, 0.983, 0.7867], ["O", 0.8794, 0.2175, 0.7096], ["O", 0.1009, 0.687, 0.6582], ["Zn", 0.2504, 0.3488, 0.7382], ["Zn", 0.6052, 0.3513, 0.8255], ["Zn", 0.8281, 0.6796, 0.895], ["Zn", 0.698, 0.5002, 0.6298], ["Zn", 0.4696, 0.8404, 0.6287], ["O", 0.8469, 0.6732, 0.9621], ["Zn", 0.8431, 0.4972, 0.9447], ["O", 0.603, 0.7228, 0.7705], ["O", 0.1126, 0.9869, 0.6604], ["O", 0.4273, 0.4493, 0.7587], ["Zn", 0.2874, 0.7309, 0.8406], ["O", 0.8593, 0.7506, 0.7613], ["O", 0.816, 0.4163, 0.8201], ["Zn", 0.2267, 0.47, 0.8395], ["O", 0.6917, 0.4388, 0.7716], ["O", 0.6535, 0.7256, 0.7164], ["Zn", 0.0969, 0.2916, 0.8899], ["O", 0.6359, 0.8128, 0.6123], ["O", 0.2976, 0.1492, 0.6101], ["Zn", 0.7338, 0.6158, 0.6904], ["O", 0.2666, 0.2863, 0.8087], ["O", 0.8296, 0.162, 0.9591], ["Ga", 0.8126, 0.1548, 0.6744], ["O", 0.8158, 0.1627, 0.6102], ["O", 0.109, 0.6413, 0.8628], ["Zn", 0.9546, 0.8582, 0.7959], ["O", 0.5829, 0.4244, 0.7062], ["O", 0.6022, 0.9704, 0.7111], ["O", 0.9849, 0.2808, 0.6586], ["Zn", 0.987, 0.1805, 0.6267], ["Zn", 0.088, 0.3271, 0.693], ["Zn", 0.496, 0.3427, 0.9468], ["O", 0.6488, 0.1631, 0.6633], ["O", 0.3462, 0.6732, 0.963], ["O", 0.6825, 0.1566, 0.8426], ["O", 0.9373, 0.6999, 0.7009], ["Ga", 0.7565, 0.821, 0.7462], ["O", 0.9063, 0.1479, 0.8137], ["Zn", 0.1948, 0.6062, 0.9375], ["O", 0.5384, 0.3932, 0.9096], ["Ga", 0.0048, 0.8321, 0.9485], ["O", 0.1507, 0.8434, 0.6092], ["Zn", 0.2776, 0.2315, 0.8468], ["Ga", 0.7413, 0.0842, 0.7336], ["O", 0.5894, 0.5193, 0.817], ["O", 0.7783, 0.4803, 0.6644], ["O", 0.2694, 0.7851, 0.9181], ["Ga", 0.7404, 0.1325, 0.8762], ["O", 0.3543, 0.6844, 0.7543], ["O", 0.9063, 0.5652, 0.9086], ["Zn", 0.9552, 0.6201, 0.8388], ["Zn", 0.1107, 0.7402, 0.8959], ["Ga", 0.6638, 0.1712, 0.6248], ["O", 0.3398, 0.6673, 0.6104], ["Zn", 0.914, 0.0214, 0.8418], ["Zn", 0.8451, 0.9983, 0.9414], ["O", 0.0954, 0.4392, 0.9141], ["O", 0.0287, 0.1339, 0.9173], ["Zn", 0.978, 0.4665, 0.8871], ["O", 0.9769, 0.5292, 0.7541], ["Zn", 0.6039, 0.3163, 0.6758], ["Zn", 0.9603, 0.542, 0.6826], ["O", 0.096, 0.3296, 0.7577], ["O", 0.3307, 0.1698, 0.9606], ["Ga", 0.1448, 0.9958, 0.6244]]}, "definitions": "The barrier for holes is the channel's valence edge less the insulator's, and that for electrons is the insulator's conduction edge less the channel's. By our own rule, the glass's valence edge passes over one filled level for every 20 anions, which in oxides usually puts it 0.2 to 0.7 eV under the highest, and with nitrogen can put it further. Its conduction edge passes over up to as many empty levels that are spread over fewer than ten atoms.", "run_times": ["r²SCAN and HSE06 on the channel's crystal (4 atoms): 11 s on 16 vCPUs (Intel Xeon).", "melt, quench and vibrations of the glass with PET-MAD, 6 runs (147 atoms): 1,848 to 3,832 s each on 4 vCPUs (AMD EPYC, Intel Xeon).", "r²SCAN relaxation of the glass in the DFT code, 6 runs (147 atoms): 253 to 1,046 s each on 16 vCPUs (Intel Xeon).", "levels of the glass in the DFT code, once with HSE06 and twice with dielectric-dependent PBE0, 6 runs (147 atoms): 1,104 to 1,417 s each on 16 vCPUs (Intel Xeon).", "melt and quench of the insulator on the channel with PET-MAD, 10 runs (324 atoms): 1,195 to 1,860 s each on 16 vCPUs (AMD EPYC, Intel Xeon).", "r²SCAN relaxation of the stack in the DFT code, 10 runs (414 atoms): 522 to 1,761 s each on 16 vCPUs (Intel Xeon)."]}